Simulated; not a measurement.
{"formula": "K2IrCl4F2", "space_group": "C2/m", "property": "relaxed structure and formation energy", "method": {"name": "r²SCAN", "program": "Our DFT code, and our DFT code for spin–orbit coupling, in r²SCAN's locally collinear form", "known_error": "On oxides and halides in our tests, it missed measured formation enthalpies by 0.07 eV per atom and volumes by 1% on average. Its competing phases and elements may have used any of our builds. Put on one zero, their energies agreed within 0.13 meV per atom in nine of ten, but about one magnetic run in fifty ended in another state."}, "notes": ["A learned potential took the relaxation's first steps, and DFT finished it. No distortion of lower symmetry was looked for, except any that an order of spins or orbitals brings, so the crystal may be unstable against one.", "The values with spin–orbit coupling rest on a further run, with no atom moved and the spins started along c. All the others leave it out. In our tests on six compounds, our DFT code and VASP differed by 0.01 eV per atom on average in the coupling's effect on the formation energy.", "The hull is built from a list of measured and predicted phases of these elements, in the same method. Most of those were relaxed by a learned potential and then loosely by DFT, which in a few left the potential's cell as it was.", "In our tests the cohesive energies of 22 transition metals missed by 0.4 eV per atom on average, and a compound carries its elements' errors in proportion.", "The formation energy is relative to bcc K, fcc Ir, Cl₂ molecules and F₂ molecules.", "Our list of phases has no other structure of this formula, so none was compared.", "The magnetic orders were compared without spin–orbit coupling, which is strong on Ir, and can change which is lowest.", "r²SCAN can choose the wrong magnetic order, or give one to a crystal that really has none."], "caution": "Some of these results are doubtful; see the notes after them.", "values": {"formation_energy_eV_per_atom": -1.746, "energy_above_hull_meV_per_atom": 12, "cohesive_energy_eV_per_atom": 3.5, "band_gap_eV": 0.22, "gap_is_direct": false, "least_direct_gap_eV": 0.4, "density_g_per_cm3": 3.56, "volume_Å3_per_atom": 23.33, "magnetic_order": "ferromagnetic", "kind_of_order_is_decided_in_this_method": false, "net_moment_μB_per_formula_unit": 1.0, "formation_energy_with_spin_orbit_eV_per_atom": -1.773, "band_gap_with_spin_orbit_eV": 0.53, "dimensions_of_bonding": 3, "is_polar": false, "nearest_neighbours_Å": {"Ir–F": 1.94, "Ir–Cl": 2.33, "K–F": 2.72}, "neighbours": {"K": "3 F (1 at 2.72 and 2 at 3.46 Å) and 8 Cl at 3.27 to 3.36 Å", "Ir": "2 F at 1.94 Å (180° apart) and 4 Cl at 2.33 Å [IrF₂Cl₄ octahedron]", "Cl": "1 Ir at 2.33 Å and 4 K at 3.27 to 3.36 Å", "F": "1 Ir at 1.94 Å and 3 K (1 at 2.72 and 2 at 3.46 Å)"}, "shortest_distances_of_other_pairs_Å": {"K–Ir": 3.83}, "lowest_mixture_of_other_formulas": [{"formula": "K2IrCl6", "space_group": "Fm-3m", "share_of_atoms": 0.667, "formation_energy_eV_per_atom": -1.424, "structure_is_by_analogy": true}, {"formula": "K2IrF6", "space_group": "P-3m1", "share_of_atoms": 0.333, "formation_energy_eV_per_atom": -2.426, "structure_is_from": "the Materials Project"}], "energy_above_that_mixture_meV_per_atom": 12}, "structure": {"cell": {"a": 11.23, "b": 6.881, "c": 6.87, "beta": 127.73}, "sites": [["K", "4i", 0.2508, 0, 0.7044], ["Ir", "2a", 0, 0, 0], ["Cl", "8j", 0.033, 0.2392, 0.797], ["F", "4i", 0.2133, 0, 0.2742]], "relaxed_in": "r²SCAN", "before_relaxation": {"source": "a calculated one from the Alexandria database", "space_group": "C2/m", "cell": {"a": 11.199, "b": 7.039, "c": 6.717, "beta": 123.97}, "sites": [["K", "4i", 0.2592, 0, 0.7131], ["Ir", "2a", 0, 0, 0], ["Cl", "8j", 0.0393, 0.2364, 0.7985], ["F", "4i", 0.2054, 0, 0.2657]]}}, "notes_on_the_results": {"notes": ["Another state ties with parallel spins, which are shown by convention.", "The lowest orders that were compared lie within 1 meV per magnetic atom of each other, so in this method the crystal would order only below about 10 K, if at all, unless other pairs of spins couple more strongly.", "The magnetic order is undecided, since the lowest states are too close to rank with confidence.", "The gap depends on the order: in r²SCAN and on the same k-points, another state, with opposed spins and no net moment, has a gap that is 0.14 eV wider.", "The band gap is indirect, from the zone-boundary point k = (1, 0, 0) to Γ. Both edges of the gap belong to the minority spin. The least direct gap within one spin lies at the zone-boundary point k = (0, 0, 0.5). Here k is in the reciprocal axes of the conventional cell.", "Without a U, the gap in r²SCAN of a compound with moments on an open d shell can be several times too narrow.", "Spin–orbit coupling takes its largest spin moment from 0.49 to 0.02 μB.", "The two runs' gaps are 0.55 eV with the coupling and 0.24 eV without it, and the gap that is given adds that change to the ground state's own.", "With spin–orbit coupling, Ir's spin density can point many ways within each atom, and r²SCAN has no unique form for that. The run with it takes the locally collinear form, which follows the spin's direction at each point. The gap and Ir's spin can depend strongly on that choice, and on the code. The projected form, which is our DFT code's default and takes only the spin along one axis, tends to give narrower gaps, and the multicollinear form wider ones. None is known to be the most accurate. We haven't tested this form's energies or densities of states against another code."]}, "run_times": {"relaxation_and_ground_state": ["The learned potential PET-MAD, first guess at the structure, which DFT may not use (9 atoms): 12 s on 4 vCPUs (AMD EPYC).", "Our DFT code, r²SCAN single point, 7 runs (9 atoms): from 7 s (105 k-points, light settings) to 22 s (128 k-points, spin-polarised, light settings) on 4 vCPUs (Intel Xeon), summing to 1.7 min.", "Our DFT code, r²SCAN single point, 8 runs (spin-polarised): from 11 s (18 atoms, 54 k-points, light settings) to 28 s (18 atoms, 108 k-points) on 16 vCPUs (Intel Xeon), summing to 2.1 min.", "Our DFT code, r²SCAN relaxation (9 atoms, 105 k-points, spin-polarised, 5 steps): 15 s on 16 vCPUs (Intel Xeon).", "Our DFT code, r²SCAN single point with band energies, 2 runs (9 atoms, 6×6×6 k-mesh, spin-polarised): 13 s (bands at 15 k-points) and 86 s (bands at 150 k-points) on 16 vCPUs (Intel Xeon).", "Our DFT code, r²SCAN single point with band energies (9 atoms, 60 k-points, bands at 14 k-points, spin-polarised): 35 s on 4 vCPUs (Intel Xeon).", "Our DFT code, r²SCAN+SOC single point with band energies (9 atoms, 60 k-points, bands at 14 k-points, with a search for the band edges over many further k-points): 4.0 min on 4 vCPUs (Intel Xeon).", "Together these used 90 vCPU-minutes."]}}